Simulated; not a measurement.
{"formula": "Rb2Cu3RhF12", "space_group": "R-3m", "property": "Bader charges", "method": {"name": "r²SCAN+U (U = 3 eV on Cu), with Bader's analysis of the density", "program": "our DFT code", "known_error": "In our tests on over 100 crystals, our DFT code's and VASP's mean charges of an element differed by 0.01 e in the median, and by about 0.3 e at most, in perchlorates, where our DFT code's match a calculation with all the electrons."}, "notes": ["Sites are numbered by element in the order of the structure's list, and are given only where an element's atoms differ by 0.05 e or more.", "A Bader charge is not an oxidation state: in a salt it's usually smaller, and in an alloy it also counts how the atoms share the space.", "Our own script averages the atoms' charges, and gives any maximum of the density on a bond between two like atoms of a non-metal or metalloid to those atoms.", "The remaining notes are on the crystal's structure and ground state.", "r²SCAN+U can choose the wrong magnetic order, or give one to a crystal that really has none.", "Where Cu is beyond divalent, the gap and the moments can be false: r²SCAN with a U gave both to LaCuO₃, whose films are paramagnetic metals (Wang et al., arXiv:2504.07369, 2025)."], "caution": "The crystal's structure or ground state is in some doubt; see the notes after the results.", "structure": {"cell": {"a": 7.001, "c": 19.797}, "sites": [["Rb", "6c", 0, 0, 0.3935], ["Cu", "9d", 0.5, 0, 0.5], ["Rh", "3a", 0, 0, 0], ["F", "18h", 0.1325, 0.8675, 0.1887], ["F", "18h", 0.1322, 0.8678, 0.9467]], "relaxed_in": "r²SCAN+U (U = 3 eV on Cu)", "starting_structure": "a calculated one from the Alexandria database"}, "values": {"mean_charges_e": {"Rb": 0.94, "Cu": 1.46, "Rh": 2.0, "F": -0.69}, "charges_of_unlike_sites_e": {"F1": -0.73, "F2": -0.64}, "mean_basin_volumes_Å3": {"Rb": 29.4, "Cu": 9.0, "Rh": 10.6, "F": 14.8}}, "ground_state": {"method": "r²SCAN+U", "program": "our DFT code", "energy_above_hull_meV_per_atom": 21, "magnetic_order": "ferrimagnetic"}, "notes_on_the_results": {"notes": ["The basins leave out 2% of the cell, where the density is under 0.001 electrons per bohr³.", "The remaining notes are on the crystal's structure and ground state.", "In its magnetic order, a distortion strains the crystal by up to 0.3% and shifts atoms by up to 0.04 Å, which is averaged out in the structure that is given.", "The crystal has moments on Rh, which has no U, and in our tests on such compounds the gap in r²SCAN+U was typically a third of HSE06's.", "The ground state leaves out spin–orbit coupling, which is strong on Rh, and can change or remove the moments, and with them the order and any gap."]}, "run_times": {"this_property": ["Our DFT code, r²SCAN+U single point with Bader charges (18 atoms, 200 k-points, spin-polarised): 88 s on 16 vCPUs (Intel Xeon)."]}}